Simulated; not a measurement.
{"formula": "CsRb2CdBr5", "space_group": "I4/mcm", "property": "refractive index and optical absorption", "method": {"name": "r²SCAN+rVV10 by independent particles, moved to HSE06's gap, without excitons, local fields, phonons or spin–orbit coupling", "program": "dft", "known_error": "In our tests on 54 crystals with direct gaps over 1.2 eV, it missed the refractive index measured below the gap by 3% on average, while Abbe numbers were about a quarter too high, and absorption near the edge was often only half the measured."}, "notes": ["The onsets rest on HSE06's gap, which is too narrow in such halides, and leave out excitons, which lower a real edge and so take back part of that error. In our tests on five, that gap lay from 1.5 eV under the measured edge of absorption to 0.3 above it.", "The remaining notes are on the crystal's structure and ground state.", "The gap of a halide in r²SCAN+rVV10 is typically 25 to 35% too narrow, by our tests."], "caution": "Some of these results are doubtful; see the notes after them.", "structure": {"cell": {"a": 9.138, "c": 15.569}, "sites": [["Cs", "4a", 0, 0, 0.25], ["Rb", "8h", 0.1538, 0.6538, 0], ["Cd", "4b", 0, 0.5, 0.25], ["Br", "4c", 0, 0, 0], ["Br", "16l", 0.1552, 0.6552, 0.355]], "relaxed_in": "r²SCAN+rVV10", "starting_structure": "a calculated one from the Alexandria database"}, "values": {"refractive_index_at_long_wavelengths": 1.73, "electronic_permittivity": 3.0, "refractive_index_at_589_nm": 1.77, "refractive_index_at_589_nm_by_polarisation": {"across c": 1.76, "along c": 1.78}, "birefringence_at_long_wavelengths": 0.016, "birefringence_at_589_nm": 0.018, "abbe_number": 32, "onset_of_direct_absorption_at_1_per_μm_eV": 4.29, "onset_above_band_gap_eV": 0.15, "onset_of_direct_absorption_at_10_per_μm_eV": 5.19, "direct_absorption_at_589_nm_per_μm": 0, "efficiency_of_an_ideal_solar_cell_0.5_μm_thick_by_direct_absorption_percent": 0.0}, "ground_state": {"method": "r²SCAN+rVV10", "program": "dft", "energy_above_hull_meV_per_atom": 12, "magnetic_order": "none"}, "notes_on_the_results": {"notes": ["Every transition is moved up by 0.70 eV, which makes the least direct gap 4.25 eV, as in HSE06. The band gap in HSE06 is 4.14 eV, and without phonons nothing is absorbed between the two.", "The transition across r²SCAN+rVV10's least direct gap, at Γ, is allowed: its Kane energy 2|p|²/m is 2.25 eV, as a mean over polarisations (2.4 across c and 2.0 along c). That is summed over the 3 transitions within about 0.03 eV of the lowest.", "The polarisations' onsets lie close together: their spread, from where one reaches 1 per μm to where all do, is 0.01 eV.", "Up to 11 eV, the mean ε₂, smoothed by 0.1 eV, has peaks of 0.72 at 5.2 eV, 1.5 at 6.2 eV, 4.5 at 8.1 eV and 4.3 at 9.2 eV.", "Spin–orbit coupling, which is left out, narrows the band gap by 0.07 eV, and may move the onsets by as much."]}, "run_times": {"this_property": ["HSE06 single point with band energies (18 atoms, 2×2×2 k-mesh, bands at 1 k-point): 8 s on 16 vCPUs (AMD EPYC).", "r²SCAN+rVV10 single point with independent-particle optics (18 atoms, 3×3×3 k-mesh, 192 bands, k·p interpolation between the k-points): 2.6 min on 4 vCPUs (Intel Xeon).", "r²SCAN+rVV10 single point with independent-particle optics (18 atoms, 3×3×3 k-mesh, 1 k-point for the optics, 51 empty bands): 1.9 min on 4 vCPUs (Intel Xeon).", "Together these used 20 vCPU-minutes."]}}